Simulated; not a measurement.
{"material": "amorphous SiO₂/largely crystalline HfO₂ with an oxide layer of Nd", "family": "dipole layers between amorphous silica and largely crystalline hafnia", "design": {"dopant": "Nd", "codopant": null, "share": 50}, "added_cations_1e14_per_cm2": {"Nd": 7.26}, "method": "Learned potentials made this structure. NEP89 quenched the two films, and PET-MAD relaxed them, and then, with every mass set to 25 u, melted the middle of the stack at 5000 K, held it at 3200 K for 4.5 ps, cooled it to 1400 K in 9 ps and then to 100 K, and relaxed it. r²SCAN in our DFT code at 500 eV (PAW, Γ point, dipole correction) then relaxed it for up to 12 steps, towards 0.12 eV/Å. Atoms tagged 0 stayed where the potentials put them, and those tagged 2 moved as one body. The undoped stacks' and crystalline oxides' values were calculated beforehand in our DFT code, with the same PAW files. A threshold shift is the vacuum step of a blank, which is the same stack with a layer of HfO₂, less this stack's. The learned potential is poor for open 4f shells, so it melted La in place of Nd, and only the DFT relaxation tells the two apart. There Nd is trivalent, with its 4f electrons held in the core, so their levels are left out of the gap.", "check_against_measurements": "This method missed its check: for six elements, differences between mean shifts were 0.32 V off, where 0.25 was allowed and predicting no change gives 0.44. That supports a large change's direction, and not its size. The other quantities are unchecked. No measured shift was compared for Nd.", "limits": "There is no silicon channel, gate metal or fixed charge, and the layer was put at the interface by hand. The potentials have no explicit long-range electrostatics. PET-MAD's energies favour large dipoles more than r²SCAN's do, so it probably exaggerates differences between layers. The slab's free faces can set its gap. The melt's height is fixed by an assumed volume for each oxide, which the added thickness mostly repeats.", "note": "This is one small glass. Its step scatters from glass to glass by 0.6 to 1.2 V, depending on the layer, so only the mean of many is a prediction. A state's shares are as our DFT code divides it among the atoms, and another division would give other shares.", "caution": "Some of these results are doubtful; see the notes after them.", "zero_of_the_shifts": "The blank only adds HfO₂ to HfO₂, which should shift nothing, yet its vacuum step lies 0.26 ± 0.05 V from that of the stack with no layer, for an unknown cause. So the zero of these shifts is unsure by about that much, and those from the blank were mostly more negative than the measured ones.", "threshold_shift_of_all_cells_V": {"mean": -0.508, "standard_error": 0.069, "cells": 127, "mean_from_the_stack_with_no_layer": -0.242}, "r2SCAN": {"vacuum_step_hafnia_less_silica_eV": -2.373, "slab_gap_eV": 3.849, "highest_filled_state_shares": {"O": 0.94, "Si": 0.02, "Hf": 0.0, "Nd": 0.03}, "lowest_empty_state_shares": {"O": 0.39, "Si": 0.0, "Hf": 0.6, "Nd": 0.0}, "threshold_shift_V": 0.781, "largest_force_left_eV_per_angstrom": 0.057, "dopants": {"Nd": {"effective_coordination_number": 4.86, "oxygen_bond_angstrom": 2.347, "share_of_its_oxygens_on_Si": 0.42, "share_of_its_oxygens_on_Hf": 0.55}}, "Si_O_Si_bridges": 42, "oxygens_on_one_Si": 12, "O_O_bonds": 0}, "structure_from_the_learned_potentials": {"cell_angstrom": [10.5, 10.5, 29.0], "elements": "O O O Si O Si O Si O O O Si Si O Si O Si O O Si O O O Si Si O O O Si Si O Si O Si O Si O Si O Si O O Si O Si O O O O Si O O O O O O O O O O Si O Si O Si O O O O O Si O O O O O Hf O Hf Hf Hf Hf O O O O Hf O O Hf O O Hf O O Hf O O Hf O O O Hf O O O O Hf O Hf Hf O O O Hf O Hf O Hf O Hf O O Hf O O O O O O O O O O Hf Hf O Hf O Hf O O Hf O O O O O O Nd Nd Nd Nd Nd O Nd O Nd O Nd O O O O", "tags": "00010110010111000001011011011100011010101001101101001010110000110101000111112111221121212222221222112111212122122211121211122221211211212212211211111111111111111111", "positions_angstrom": [[5.747, 2.725, 7.44], [1.735, 3.892, 5.471], [0.318, 4.396, 7.618], [6.152, 3.19, 8.924], [6.294, 5.914, 7.3], [6.492, 1.731, 11.306], [1.237, 4.004, 10.063], [0.259, 4.372, 5.99], [9.318, 0.576, 5.21], [6.684, 2.086, 14.684], [5.131, 6.697, 5.204], [9.855, 7.377, 10.627], [0.635, 5.12, 9.053], [9.909, 9.769, 12.164], [8.843, 1.992, 5.87], [10.344, 5.91, 5.587], [7.461, 5.685, 8.402], [9.013, 8.357, 5.85], [1.593, 8.544, 7.574], [6.79, 7.896, 10.436], [6.5, 4.325, 5.249], [5.842, 8.883, 9.494], [7.759, 0.78, 11.761], [5.953, 2.95, 5.851], [1.76, 7.888, 9.037], [6.057, 7.738, 11.862], [3.918, 0.04, 8.436], [9.893, 5.901, 9.837], [10.389, 5.728, 13.144], [4.364, 8.974, 8.778], [9.634, 3.344, 5.38], [9.035, 6.769, 6.052], [1.346, 0.962, 8.242], [1.929, 3.962, 11.544], [4.268, 2.78, 13.553], [6.416, 5.857, 5.671], [0.495, 8.303, 9.944], [2.049, 9.017, 6.091], [6.536, 1.814, 9.702], [10.226, 0.905, 8.273], [6.826, 6.382, 9.755], [4.352, 7.884, 7.543], [3.193, 3.701, 6.199], [1.759, 6.28, 8.84], [5.187, 2.684, 14.906], [0.735, 9.336, 5.234], [3.155, 8.399, 9.734], [6.716, 3.192, 11.982], [9.304, 1.963, 7.439], [3.672, 1.605, 12.562], [8.743, 6.346, 7.624], [9.842, 10.011, 7.546], [0.734, 4.398, 12.615], [4.4, 3.028, 5.286], [8.412, 8.146, 10.483], [3.531, 5.275, 6.68], [5.086, 4.032, 9.765], [3.117, 5.008, 11.79], [7.236, 1.981, 5.535], [2.794, 10.474, 6.199], [9.833, 9.723, 5.946], [7.792, 6.409, 5.096], [9.416, 0.593, 11.4], [10.136, 1.761, 12.27], [3.943, 6.858, 6.307], [9.702, 0.82, 9.812], [7.516, 4.09, 8.719], [10.352, 6.991, 12.12], [2.828, 7.73, 5.493], [3.059, 2.506, 7.322], [2.815, 0.906, 7.551], [3.089, 0.283, 13.286], [0.544, 10.255, 18.667], [1.89, 7.62, 16.378], [8.898, 5.243, 13.432], [5.896, 9.368, 16.143], [0.487, 5.567, 23.473], [5.796, 2.671, 20.232], [7.5, 1.47, 19.653], [0.364, 1.429, 19.827], [2.238, 8.232, 22.369], [7.486, 5.568, 23.473], [9.103, 5.512, 19.533], [8.982, 5.789, 16.495], [7.488, 6.82, 21.89], [5.692, 8.017, 20.207], [9.236, 8.231, 22.372], [7.782, 10.479, 18.015], [7.485, 4.096, 22.086], [5.734, 2.98, 22.376], [0.486, 9.346, 22.086], [9.235, 4.42, 23.901], [7.488, 0.316, 23.479], [7.484, 1.569, 21.898], [3.112, 0.321, 18.502], [0.486, 0.315, 23.48], [5.741, 9.668, 23.901], [2.236, 4.418, 23.903], [10.307, 7.193, 16.127], [2.228, 2.534, 20.282], [7.489, 9.349, 22.082], [1.904, 10.413, 16.213], [3.957, 6.762, 19.646], [0.892, 2.457, 18.159], [5.731, 1.612, 23.852], [5.724, 0.235, 19.424], [2.235, 6.86, 23.841], [0.482, 6.53, 19.728], [5.736, 6.863, 23.843], [3.985, 5.568, 23.472], [2.705, 1.623, 16.858], [3.983, 4.094, 22.083], [9.234, 9.667, 23.904], [9.238, 1.61, 23.852], [9.246, 9.278, 18.792], [9.271, 7.96, 20.316], [2.072, 9.038, 17.824], [2.234, 1.608, 23.854], [7.482, 6.647, 19.846], [5.734, 4.422, 23.898], [4.142, 1.457, 19.837], [4.048, 8.223, 18.141], [2.151, 7.988, 19.946], [2.234, 2.977, 22.378], [0.486, 6.819, 21.888], [3.987, 6.82, 21.888], [2.239, 9.666, 23.899], [5.841, 5.585, 19.505], [9.239, 6.861, 23.845], [7.547, 7.942, 18.293], [2.27, 5.435, 20.143], [0.486, 1.568, 21.896], [0.8, 5.335, 18.059], [3.693, 5.488, 17.975], [9.234, 2.98, 22.377], [2.279, 4.088, 18.611], [3.983, 1.569, 21.896], [5.739, 8.232, 22.369], [9.294, 2.703, 20.119], [3.988, 0.315, 23.479], [3.991, 9.348, 22.085], [4.443, 1.625, 15.902], [5.884, 9.13, 18.144], [0.486, 4.095, 22.086], [5.199, 4.198, 15.499], [9.101, 0.222, 20.174], [2.308, 3.568, 16.397], [5.052, 1.071, 11.79], [0.124, 7.852, 18.126], [5.317, 5.164, 11.68], [0.574, 0.012, 13.988], [2.981, 5.698, 15.457], [7.827, 0.233, 15.723], [8.644, 3.016, 13.45], [7.519, 2.629, 18.004], [5.724, 4.079, 17.791], [4.178, 7.075, 14.079], [9.478, 3.955, 17.631], [2.515, 2.425, 11.751], [4.869, 8.949, 13.726], [9.612, 1.486, 15.04], [9.569, 8.955, 15.606], [0.659, 6.235, 14.5], [3.895, 2.757, 18.325]]}, "structure_after_r2SCAN": {"cell_angstrom": [10.5, 10.5, 29.0], "elements": "O O O Si O Si O Si O O O Si Si O Si O Si O O Si O O O Si Si O O O Si Si O Si O Si O Si O Si O Si O O Si O Si O O O O Si O O O O O O O O O O Si O Si O Si O O O O O Si O O O O O Hf O Hf Hf Hf Hf O O O O Hf O O Hf O O Hf O O Hf O O Hf O O O Hf O O O O Hf O Hf Hf O O O Hf O Hf O Hf O Hf O O Hf O O O O O O O O O O Hf Hf O Hf O Hf O O Hf O O O O O O Nd Nd Nd Nd Nd O Nd O Nd O Nd O O O O", "tags": "00010110010111000001011011011100011010101001101101001010110000110101000111112111221121212222221222112111212122122211121211122221211211212212211211111111111111111111", "positions_angstrom": [[5.747, 2.725, 7.44], [1.735, 3.892, 5.471], [0.318, 4.396, 7.618], [6.138, 3.214, 8.921], [6.294, 5.914, 7.3], [6.555, 1.804, 11.27], [1.333, 3.998, 10.003], [0.259, 4.372, 5.99], [9.318, 0.576, 5.21], [6.872, 2.075, 14.373], [5.131, 6.697, 5.204], [9.891, 7.358, 10.581], [0.694, 5.118, 9.028], [9.856, 9.751, 12.194], [8.843, 1.992, 5.87], [10.344, 5.91, 5.587], [7.461, 5.685, 8.402], [9.013, 8.357, 5.85], [1.593, 8.544, 7.574], [6.849, 7.927, 10.359], [6.5, 4.325, 5.249], [5.89, 8.897, 9.421], [7.853, 0.909, 11.765], [5.953, 2.95, 5.851], [1.803, 7.887, 9.029], [6.157, 7.83, 11.802], [3.918, 0.04, 8.436], [9.944, 5.882, 9.805], [10.445, 5.676, 13.083], [4.39, 8.985, 8.755], [9.634, 3.344, 5.38], [9.035, 6.769, 6.052], [1.346, 0.962, 8.242], [1.983, 3.931, 11.496], [4.348, 2.754, 13.43], [6.416, 5.857, 5.671], [0.553, 8.292, 9.958], [2.049, 9.017, 6.091], [6.57, 1.835, 9.67], [10.226, 0.905, 8.273], [6.837, 6.384, 9.758], [4.352, 7.884, 7.543], [3.193, 3.701, 6.199], [1.814, 6.282, 8.82], [5.428, 2.746, 14.66], [0.735, 9.336, 5.234], [3.195, 8.404, 9.729], [6.747, 3.288, 11.906], [9.304, 1.963, 7.439], [3.76, 1.587, 12.443], [8.743, 6.346, 7.624], [9.842, 10.011, 7.546], [0.705, 4.32, 12.504], [4.4, 3.028, 5.286], [8.468, 8.149, 10.382], [3.531, 5.275, 6.68], [5.079, 4.049, 9.772], [3.116, 4.996, 11.87], [7.236, 1.981, 5.535], [2.794, 10.474, 6.199], [9.833, 9.723, 5.946], [7.792, 6.409, 5.096], [9.473, 0.566, 11.367], [10.324, 1.723, 12.119], [3.943, 6.858, 6.307], [9.678, 0.766, 9.782], [7.516, 4.09, 8.719], [10.325, 6.947, 12.083], [2.828, 7.73, 5.493], [3.059, 2.506, 7.322], [2.815, 0.906, 7.551], [3.166, 0.255, 13.144], [0.687, 10.542, 18.278], [2.08, 7.867, 16.0], [8.995, 5.196, 13.521], [5.996, 9.468, 15.688], [0.618, 5.826, 23.05], [5.917, 2.937, 19.822], [7.607, 1.753, 19.21], [0.488, 1.715, 19.402], [2.369, 8.49, 21.945], [7.616, 5.827, 23.05], [9.288, 5.778, 19.22], [9.008, 6.125, 16.349], [7.618, 7.079, 21.466], [5.84, 8.282, 19.796], [9.367, 8.49, 21.948], [7.894, 10.77, 17.517], [7.615, 4.355, 21.662], [5.864, 3.239, 21.952], [0.616, 9.605, 21.662], [9.365, 4.679, 23.477], [7.618, 0.574, 23.056], [7.615, 1.828, 21.474], [3.238, 0.564, 18.152], [0.617, 0.573, 23.056], [5.871, 9.927, 23.478], [2.367, 4.677, 23.48], [10.466, 7.324, 15.889], [2.336, 2.799, 19.875], [7.62, 9.608, 21.659], [2.06, 10.663, 15.871], [4.116, 7.022, 19.221], [0.96, 2.791, 17.761], [5.862, 1.871, 23.428], [5.861, 0.512, 18.987], [2.365, 7.119, 23.418], [0.633, 6.806, 19.337], [5.867, 7.122, 23.42], [4.116, 5.826, 23.048], [2.902, 1.859, 16.494], [4.113, 4.353, 21.66], [9.365, 9.925, 23.48], [9.368, 1.869, 23.428], [9.383, 9.579, 18.34], [9.398, 8.264, 19.889], [2.217, 9.289, 17.441], [2.364, 1.867, 23.431], [7.645, 6.928, 19.411], [5.864, 4.681, 23.474], [4.272, 1.708, 19.442], [4.19, 8.496, 17.765], [2.315, 8.253, 19.584], [2.365, 3.236, 21.955], [0.616, 7.078, 21.465], [4.117, 7.079, 21.465], [2.369, 9.924, 23.475], [6.01, 5.882, 19.028], [9.369, 7.12, 23.422], [7.684, 8.254, 17.893], [2.396, 5.692, 19.725], [0.616, 1.826, 21.473], [0.94, 5.656, 17.592], [3.822, 5.746, 17.553], [9.365, 3.238, 21.954], [2.379, 4.361, 18.19], [4.114, 1.828, 21.473], [5.87, 8.49, 21.946], [9.419, 2.987, 19.712], [4.119, 0.574, 23.056], [4.121, 9.606, 21.662], [4.738, 1.774, 15.783], [6.022, 9.399, 17.715], [0.617, 4.353, 21.663], [5.486, 4.296, 15.137], [9.201, 0.509, 19.712], [2.509, 3.757, 16.003], [5.157, 1.041, 11.73], [0.317, 8.147, 17.786], [5.312, 5.24, 11.677], [0.724, 0.174, 13.816], [3.076, 5.886, 15.14], [8.013, 0.209, 15.247], [8.789, 3.018, 13.201], [7.637, 2.986, 17.649], [5.79, 4.299, 17.413], [4.367, 6.973, 13.718], [9.556, 4.235, 17.378], [2.587, 2.395, 11.654], [4.952, 8.977, 13.51], [9.732, 1.622, 14.829], [9.782, 9.121, 15.364], [0.815, 6.207, 14.362], [3.994, 3.034, 17.983]]}, "notes_on_the_results": {"known_limit": "Where our DFT code holds a lanthanide's 4f shell in the core, it uses pslibrary's PAW files with an added f projector. That projector was set by agreement with VASP, so a repeat in VASP isn't wholly independent. "}, "run_times": ["melt and quench of 2 cells with the learned potential PET-MAD, 64 runs (164 atoms): 2,869 to 5,592 s each on 4 vCPUs (AMD EPYC, Intel Xeon).", "r²SCAN relaxation in our DFT code, 127 runs (164 atoms): 146 to 1,504 s each on 16 vCPUs (AMD EPYC, Intel Xeon).", "HSE06 single point in our DFT code, 4 runs (164 atoms): 504 to 680 s each on 16 vCPUs (AMD EPYC, Intel Xeon)."]}